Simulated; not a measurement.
{"formula": "Cu2SiS3", "space_group": "Cmc2_1", "property": "spin–orbit splittings at the band edges", "method": {"name": "r²SCAN with spin–orbit coupling", "program": "dft", "known_error": "In our tests on 11 semiconductors with no atom heavier than tellurium, r²SCAN's split-off energies were typically 5% under the measured ones (in Carrier and Wei, arXiv:cond-mat/0403409), while its gaps are usually too narrow, and its spin splittings have had only one test against measurement (Sakano et al., arXiv:1205.3005)."}, "notes": ["The bands, and so the gap, were made self-consistent with spin–orbit coupling, with no atom moved.", "Coordinates of k are in the reciprocal axes of the conventional cell.", "The remaining notes are on the crystal's structure and ground state.", "r²SCAN puts Cu's and Ag's filled d levels too high, so such a compound's gap is typically 0.6 to 1.1 eV too narrow, and can close."], "values": {"r²SCAN_gap_without_the_coupling_eV": 1.54, "r²SCAN_gap_with_the_coupling_eV": 1.52, "valence_top_at": "near k = (1, 0.29, 0)", "conduction_bottom_at": "near k = (1, 0.31, 0.3)", "valence_spin_splitting_meV": 21, "conduction_spin_splitting_meV": 8}, "measured": ["Measured on Cu2SiS3 (Cc): band gap 2.56 eV (powder).", "Measured on Cu2SiS3 (phase not stated): band gap 2.56 eV."], "structure": {"cell": {"a": 10.91, "b": 6.352, "c": 6.043}, "sites": [["Cu", "8b", 0.1614, 0.1637, 0], ["Si", "4a", 0, 0.3309, 0.4711], ["S", "4a", 0, 0.3449, 0.8428], ["S", "8b", 0.1616, 0.1771, 0.3749]], "relaxed_in": "r²SCAN", "starting_structure": "a calculated one from the Materials Project"}, "ground_state": {"method": "r²SCAN", "program": "dft", "energy_above_hull_meV_per_atom": 8, "magnetic_order": "none"}, "notes_on_the_results": {"notes": ["Without the coupling, neither edge is a threefold level that lies clear of the other bands, so no split-off energy is given.", "Spins at the valence edge: the band's two branches lie 21 meV apart, with their spins along [1 0 0]. The edge is a valley away from the k-points at which time reversal makes them meet, so it has no Rashba coefficient. Of such points the band comes nearest to the edge at the zone-boundary point k = (1, 0, 0), 155 meV lower, near which its branches part by 2αk, with α of 0.17 eV Å along [0 1 0] and next to nothing across it.", "Spins at the conduction edge: the band's two branches lie 7.7 meV apart. The edge is a valley away from the k-points at which time reversal makes them meet, so it has no Rashba coefficient."]}, "run_times": {"this_property": ["r²SCAN+SOC single point with band energies (12 atoms, 48 k-points, with a search for the band edges): 2.1 min on 16 vCPUs (AMD EPYC)."]}}